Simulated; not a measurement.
{"formula": "CaSiO3", "space_group": "P2_1/c", "property": "point defect", "of": {"defect": "Ca vacancy", "site": ["Ca", "4e", 0.0289, 0.1246, 0.2527]}, "method": {"name": "r²SCAN supercell at one k-point, searched from several starting structures in PBEsol, corrected for its size, and set against HSE06's band edges", "program": "VASP 6.6.1, with our DFT code for the band edges and the permittivity, and pydefect 0.10.1 for the correction", "known_error": "This sort of defect wasn't checked systematically, but donors' levels deeper than 0.1 eV were 0.4 eV from measured ones on average, and anion vacancies' 0.6 eV, and localised holes were up to 0.8 eV too deep; formation energies were 0.5 eV off for Schottky and Frenkel pairs, nearly all in halides, and a like calculation of neutral oxygen vacancies was 0.8 eV off."}, "notes": ["The remaining notes are on the crystal's structure and ground state.", "The gap in r²SCAN is typically 20 to 30% too narrow, by our tests."], "caution": "Some of these results are doubtful; see the notes after them.", "structure": {"cell": {"a": 7.075, "b": 7.32, "c": 15.417, "beta": 95.51}, "sites": [["Ca", "4e", 0.0289, 0.1246, 0.2527], ["Ca", "4e", 0.2601, 0.6266, 0.5998], ["Ca", "4e", 0.2632, 0.1218, 0.602], ["Si", "4e", 0.2306, 0.1584, 0.9075], ["Si", "4e", 0.2306, 0.5924, 0.9076], ["Si", "4e", 0.4434, 0.6238, 0.3015], ["O", "4e", 0.0346, 0.6392, 0.8494], ["O", "4e", 0.0358, 0.1124, 0.8479], ["O", "4e", 0.2337, 0.1223, 0.0092], ["O", "4e", 0.2369, 0.6278, 0.0099], ["O", "4e", 0.2725, 0.1242, 0.39], ["O", "4e", 0.2997, 0.6238, 0.2144], ["O", "4e", 0.3299, 0.1253, 0.201], ["O", "4e", 0.4063, 0.6967, 0.8644], ["O", "4e", 0.4076, 0.0556, 0.8642]], "relaxed_in": "r²SCAN", "starting_structure": "a measured one from the Crystallography Open Database"}, "values": {"host_band_gap_eV": 6.71, "stable_charges": null, "transition_levels": [{"charges": "+2/+1", "above_valence_band_eV": 0.83, "below_conduction_band_eV": 5.88}, {"charges": "+1/0", "above_valence_band_eV": null, "below_conduction_band_eV": null}, {"charges": "0/-1", "above_valence_band_eV": null, "below_conduction_band_eV": null}, {"charges": "-1/-2", "above_valence_band_eV": 2.51, "below_conduction_band_eV": 4.2, "kind": "hole localised at the defect"}], "formation_energy_with_fermi_level_at_valence_band_top_eV": {"+2": 2.51, "+1": 3.34, "0": null, "-1": 5.66, "-2": 8.18}, "formation_energy_with_fermi_level_in_mid_gap_eV": 1.47, "growth_for_these_energies": {"favours_the_defect": "most", "chemical_potentials_from_elements_at_0_K_eV": {"Ca": -6.22}, "in_equilibrium_with": ["O₂ gas at 1000 K and 1 bar", "solid SiO₂ from the Materials Project"]}, "opposite_growth": {"chemical_potentials_from_elements_at_0_K_eV": {"Ca": -2.19}, "in_equilibrium_with": ["elemental Si", "solid Ca₈Si₅O₁₈ from the Materials Project"], "adds_to_formation_energy_eV": 4.03}, "unpaired_electrons": {"+2": 0, "+1": 1, "0": 0, "-1": 1, "-2": 0}, "capture_of_a_carrier": {"charge_before": -1, "captures": "electron", "zero_phonon_line_eV": 4.19, "relaxation_energy_eV": 1.38, "mean_phonon_energy_meV": 84, "huang_rhys_factor": 16.4, "classical_barrier_to_nonradiative_capture_eV": 1.43, "emission_peak_if_radiative_eV": 2.81, "emission_width_at_300_K_eV": 0.84}}, "ground_state": {"method": "r²SCAN", "program": "our DFT code", "energy_above_hull_meV_per_atom": 0, "magnetic_order": "none"}, "notes_on_the_results": {"notes": ["Charges from +4 to −2 were calculated, in a supercell of 120 atoms whose images lie 10.2 Å apart. There, at one mean-value k-point, away from Γ, VASP relaxed 54 defect structures with PBEsol, and then, with r²SCAN, the best at each charge that the defect held. A relaxation stops, often at its first step in the second functional, once it is predicted to gain under 4 meV more in the first or 8 meV in the second, and that gain is counted. One that runs out of steps may have up to 50 meV left. The size correction (after Kumagai and Oba) uses a static permittivity of 6.8 to 7.3 by axis. Of three sites it is on the one that is lowest at a charge of −2, by 0.20 and 0.59 eV in PBEsol. Its other charges were started only there, and on another site its levels may differ.", "Aligned by the mean electrostatic potential, HSE06's valence-band top lies 0.81 eV below r²SCAN's, and its conduction-band bottom 0.30 eV above r²SCAN's, whose gap is 5.60 eV with the supercell's settings. Unless it is said below, a deep level stays put while those edges move, so its depth changes by that edge's shift.", "The charges' crossing (+1/−2) lies 1.61 eV above the valence-band top. At the level (−1/−2) the hole is localised on a single O (one with 2 Ca and 1 Si neighbours). Its energy is taken from the orbital that it empties, in the distorted cell with that orbital filled, since r²SCAN would spread it out, and moves with the valence-band top from r²SCAN to HSE06.", "At a charge of −2, its 7 nearest O (at first 2.34 to 2.60 Å away) move by up to 0.3 Å outwards. At a charge of +1, with one unpaired electron and 72% of the atoms' spin on one O, one O atom nearby moves 3.2 Å, into the empty site, and then has 1 O at 1.38 Å, while one other O atom moves 3.2 Å towards the site. At a charge of +2, one O atom nearby moves 3.5 Å, into the empty site, and then has 1 O at 1.46 Å and 1 Si at 1.71 Å, while one other O atom moves 2.4 Å, and 3 atoms have between them formed 2 O–O bonds of 1.47 Å. At a charge of −1 the defect has the localised hole. 85% of its orbital is on one O. The O's bond to Si, of 1.58 Å, lengthens by 0.09 Å, and its 2 bonds to Ca, of 2.32 to 2.35 Å, lengthen by 0.19 Å.", "At a charge of −1 the defect can capture an electron from the conduction-band bottom, which frees 4.19 eV. The atoms then move, by 2.6 amu^½ Å in mass-weighted distance, and give 1.38 eV to phonons, so the emission peaks at 2.81 eV. Of that relaxation, 0.36 eV is the correction for the cell's size, mostly for the ions' polarisation beyond it. The motion and its forces are only those within the cell. By the forces that set off that motion, the phonons' mean energy is 84 meV, and so the Huang–Rhys factor is 16. That makes the band 0.81 eV wide at half its height in the cold, and 0.84 eV at 300 K. The two states' parabolas cross 1.4 eV up, which is the classical barrier to capture without light. Any error in HSE06's gap passes into these energies. Stiff modes rule the phonons' mean energy, so the Huang–Rhys factor is a lower bound. In our tests in GaN, this method's emission peaks were 0.15 to 0.9 eV too low.", "At a charge of +4 at least one starting structure didn't settle, or rearranged the whole cell, and is left out. At a charge of 0 or above, the vacancy's holes can bond the anions around it in many ways. So further starting structures brought those anions together, or moved one towards the empty site. The most promising new structures, if any, were also relaxed in r²SCAN, and count where it finds them clearly lower. A still lower one isn't ruled out.", "The closed shell at a charge of 0 came out unstable beside a stable open one, from whose structure it wasn't started. So a lower form or spin of it may have been missed, and its energy and levels aren't settled. By this method a hole also traps itself in the perfect crystal, by 1.19 eV, so no more than the rest of its depth binds it to the defect.", "These numbers aren't settled, and are only for information. The charges that came out stable are +2, +1, −1 and −2. With the Fermi level at the valence-band top, the formation energy came out at 5.37 eV at a charge of 0. Counted from the valence-band top, the runs put the level (+1/−1) at 1.16 eV.", "O₂ is taken as no richer than at 1000 K and 1 bar, and all else is at 0 K. With the Fermi level less than 2.62 eV below the conduction-band bottom its energy is below zero, so it would form until it had pushed the Fermi level back.", "By this method, the last hole at a charge of +2 is bound hardly more deeply, if at all, than one that traps itself in the perfect crystal, which gains 1.19 eV with its self-interaction avoided. So it may belong or pass to the host, and that charge may not be stable. Its structure at a charge of 0 isn't described here, and may differ by bonds that are broken or made. Only the nearest neighbours are listed, so longer bonds may be left out. HSE06 often makes so wide a gap too narrow, by a few tenths of an eV or, in the widest, by over 2 eV, so levels may lie further from one edge or both than is given, and one just inside the true gap may be missed. The edges' error also passes into the formation energies of charged states, and of those with a shallow or localised carrier."]}, "run_times": {"this_property": ["Our DFT code, r²SCAN single point (60 atoms, 18 k-points): 12 s on 16 vCPUs (AMD EPYC).", "Our DFT code, HSE06 single point with band energies (60 atoms, 8 k-points, bands at 1 k-point): 2.9 min on 32 vCPUs (AMD EPYC).", "Our DFT code, r²SCAN single point with band energies (60 atoms, 24 k-points, bands at 4 k-points): 21 s on 16 vCPUs (AMD EPYC).", "Our DFT code, r²SCAN DFPT Γ-point phonons, permittivity and Born charges with their ground state (60 atoms, 18 k-points, further k-points of its own for the field's response): 5.3 min on 16 vCPUs (AMD EPYC).", "pydefect, finite-size charge corrections, 53 runs: 2 to 10 s each on 4 vCPUs (AMD EPYC), summing to 2.8 min.", "Its runs, timed or not, include those on the perfect crystal, and any on an element, but not those behind its hull of competing phases."]}}